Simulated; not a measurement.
{"formula": "(H3O)Cl·H2O", "space_group": "P2_1/c", "property": "relaxed structure and formation energy", "method": {"name": "r²SCAN+rVV10", "program": "dft", "known_error": "On molecular and organic crystals with hydrogen in our tests, none with a Hubbard U, it put 14 formation energies 0.1 eV per atom below their measured enthalpies, and made volumes 5% too small, on average. Its competing phases and elements may have used any of our builds. Put on one zero, their energies agreed within 0.13 meV per atom in nine of ten, but about one magnetic run in fifty ended in another state."}, "notes": ["The hull is built from a list of measured and predicted phases of these elements, in the same method. Most of those were relaxed by a learned potential and then loosely by DFT, which in a few left the potential's cell as it was.", "The formation energy leaves out zero-point energy, which matters with so much hydrogen.", "The cohesive energy is relative to free atoms, and not to free molecules.", "A label such as O1 counts that element's sites, in the structure's order.", "The formation energy is relative to O₂ molecules, H₂ molecules and Cl₂ molecules.", "Our list of phases has no other structure of this formula, so none was compared.", "In a crystal of molecules, the gap in r²SCAN+rVV10 was typically 35 to 45% narrower than by G₀W₀ in our tests."], "values": {"formation_energy_eV_per_atom": -1.013, "energy_above_hull_meV_per_atom": 2, "cohesive_energy_eV_per_atom": 3.35, "band_gap_eV": 5.81, "gap_is_direct": true, "least_direct_gap_eV": 5.81, "density_g_per_cm3": 1.59, "volume_Å3_per_atom": 9.46, "magnetic_order": "none", "dimensions_of_bonding": 0, "is_polar": false, "nearest_neighbours_Å": {"O–H": 0.98, "H–Cl": 1.99}, "neighbours": {"O1": "3 H (2 at 1.00 and 1 at 1.10 Å)", "O2": "3 H (2 at 0.98 and 1 at 1.32 Å)", "H1": "2 O at 1.10 and 1.32 Å (174° apart)", "H2": "1 O at 1.00 Å, facing 1 Cl at 1.99 Å (O–H···Cl 174°)", "H3, H4 and H5": "1 O at 0.98 to 1.00 Å, facing 1 Cl at 2.01 to 2.15 Å (O–H···Cl 169 to 179°)", "Cl": "2 H at 1.99 and 2.01 Å (131° apart)"}, "lowest_mixture_of_other_formulas": [{"formula": "(H3O)Cl·2H2O", "space_group": "Cc", "share_of_atoms": 0.688, "formation_energy_eV_per_atom": -1.036, "structure_is_from": "the Materials Project"}, {"formula": "(H3O)Cl", "space_group": "R3m", "share_of_atoms": 0.312, "formation_energy_eV_per_atom": -0.969, "structure_is_from": "the Materials Project"}], "energy_above_that_mixture_meV_per_atom": 2}, "measured": ["Measured at an unlisted temperature: a = 3.991 Å, b = 12.055 Å, c = 6.698 Å and β = 100.58° (Lundgren and Olovsson, Acta Crystallographica 23, 966, 1967; COD 2310437). The relaxed volume is 4.4% smaller. In the measured cell, the relaxed fractional coordinates put every atom but H within 0.13 Å of its measured place, and every H within 0.37 Å. A measured place of H is often rough, above all where it was found with X-rays, which hardly see H and put it too near the atom that it is bonded to.", "Measured: density 1.46 g/cm³ (solid).", "Measured: volume 9.90 Å³/atom (diffraction)."], "structure": {"cell": {"a": 3.848, "b": 11.877, "c": 6.743, "beta": 100.82}, "sites": [["O", "4e", 0.079, 0.1243, 0.0238], ["O", "4e", 0.1734, 0.5552, 0.1971], ["H", "4e", 0.0483, 0.5955, 0.3522], ["H", "4e", 0.1028, 0.6468, 0.5961], ["H", "4e", 0.23, 0.1915, 0.0675], ["H", "4e", 0.2577, 0.6017, 0.0959], ["H", "4e", 0.2775, 0.0198, 0.6942], ["Cl", "4e", 0.4584, 0.6744, 0.8473]], "relaxed_in": "r²SCAN+rVV10", "before_relaxation": {"source": "a measured one from the Crystallography Open Database", "space_group": "P2_1/c", "cell": {"a": 3.991, "b": 12.055, "c": 6.698, "beta": 100.58}, "sites": [["O", "4e", 0.0533, 0.1279, 0.0244], ["O", "4e", 0.2051, 0.5572, 0.2026], ["H", "4e", 0.07, 0.593, 0.34], ["H", "4e", 0.12, 0.66, 0.575], ["H", "4e", 0.23, 0.19, 0.075], ["H", "4e", 0.28, 0.61, 0.09], ["H", "4e", 0.36, 0.01, 0.72], ["Cl", "4e", 0.4818, 0.6723, 0.8518]]}}, "notes_on_the_results": {"notes": ["DFT reaches this structure both by itself and after a learned potential has taken the relaxation's first steps. No distortion of lower symmetry was looked for, except any that an order of spins or orbitals brings, so the crystal may be unstable against one.", "The strongest bonds, judged by their lengths, form separate H₅O₂ groups and single Cl atoms, and the shortest contact between those is H–Cl at 1.99 Å. Between atoms other than H it is O–Cl at 2.99 Å.", "The relaxed crystal is itself among the listed phases, one from the Materials Project, and the Materials Project or the COD lists a sample in its space group.", "No moments survive from a start with parallel spins.", "The band gap is direct, at Γ."]}, "run_times": {"relaxation_and_ground_state": ["The learned potential PET-MAD, first guess at the structure, which DFT may not use (32 atoms): 17 s on 4 vCPUs (AMD EPYC).", "r²SCAN+rVV10 single point, 2 runs (32 atoms, 30 k-points, spin-polarised): 6 to 9 s each on 16 vCPUs (AMD EPYC).", "r²SCAN+rVV10 relaxation, 4 runs (32 atoms): from 9 s (20 k-points, 6 steps) to 17 s (30 k-points, 12 steps) on 16 vCPUs (AMD EPYC), summing to 47 s.", "r²SCAN+rVV10 single point with band energies, 2 runs (32 atoms, 30 k-points): 5 s (bands at 5 k-points) and 10 s (bands at 88 k-points) on 16 vCPUs (AMD EPYC).", "Together these used 22 vCPU-minutes."]}}